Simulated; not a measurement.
{"formula": "Cs4KAg3F12", "space_group": "I4/mmm", "property": "relaxed structure and formation energy", "method": {"name": "r²SCAN", "program": "dft", "known_error": "On oxides and halides in our tests, it missed measured formation enthalpies by 0.07 eV per atom and volumes by 1% on average. Its competing phases and elements may have used any of our builds. Put on one zero, their energies agreed within 0.13 meV per atom in nine of ten, but about one magnetic run in fifty ended in another state."}, "notes": ["A learned potential took the relaxation's first steps, and DFT finished it. No distortion of lower symmetry was looked for, except any that an order of spins or orbitals brings, so the crystal may be unstable against one.", "The hull is built from a list of measured and predicted phases of these elements, in the same method. Most of those were relaxed by a learned potential and then loosely by DFT, which in a few left the potential's cell as it was.", "In our tests the cohesive energies of 22 transition metals missed by 0.4 eV per atom on average, and a compound carries its elements' errors in proportion.", "A label such as Ag1 counts that element's sites, in the structure's order.", "The formation energy is relative to bcc Cs, bcc K, fcc Ag and F₂ molecules.", "Our list of phases has no other structure of this formula, so none was compared.", "r²SCAN can choose the wrong magnetic order, or give one to a crystal that really has none."], "caution": "Some of these results are doubtful; see the notes after them.", "structure": {"cell": {"a": 9.127, "c": 8.903}, "sites": [["Cs", "8f", 0.25, 0.25, 0.25], ["K", "2a", 0, 0, 0], ["Ag", "2b", 0, 0, 0.5], ["Ag", "4c", 0, 0.5, 0], ["F", "4d", 0, 0.5, 0.25], ["F", "4e", 0, 0, 0.2706], ["F", "8i", 0.2772, 0, 0], ["F", "8j", 0.266, 0.5, 0]], "relaxed_in": "r²SCAN", "before_relaxation": {"source": "a calculated one from the Alexandria database", "space_group": "Im-3m", "cell": {"a": 9.186}, "sites": [["Cs", "8c", 0.25, 0.25, 0.25], ["K", "2a", 0, 0, 0], ["Ag", "6b", 0, 0.5, 0.5], ["F", "12d", 0.25, 0, 0.5], ["F", "12e", 0.2755, 0, 0]]}}, "values": {"formation_energy_eV_per_atom": -2.225, "energy_above_hull_meV_per_atom": 4, "cohesive_energy_eV_per_atom": 3.36, "band_gap_eV": 0.49, "density_g_per_cm3": 5.03, "volume_Å3_per_atom": 18.54, "magnetic_order": "antiferromagnetic", "kind_of_order_is_decided_in_this_method": false, "net_moment_μB_per_formula_unit": 0.0, "dimensions_of_bonding": 3, "is_polar": false, "nearest_neighbours_Å": {"Ag–F": 2.03, "K–F": 2.41, "Cs–F": 3.19}, "neighbours": {"Cs": "12 F (4 at 3.19, 4 at 3.20 and 4 at 3.23 Å) [CsF₁₂ cuboctahedron]", "K": "6 F (2 at 2.41 and 4 at 2.53 Å) [KF₆ octahedron]", "Ag1": "6 F (2 at 2.04 and 4 at 2.14 Å) [AgF₆ octahedron]", "Ag2": "6 F (2 at 2.03, 2 at 2.23 and 2 at 2.43 Å) [AgF₆ octahedron, uneven bonds]", "F1": "2 Ag at 2.23 Å (180° apart) and 4 Cs at 3.23 Å", "F2 and F3": "1 Ag at 2.03 to 2.04 Å, 1 K at 2.41 to 2.53 Å and 4 Cs at 3.20 to 3.23 Å", "F4": "2 Ag at 2.14 and 2.43 Å (180° apart) and 4 Cs at 3.19 Å"}, "shortest_distances_of_other_pairs_Å": {"Cs–K": 3.92, "Cs–Ag": 3.92}, "lowest_mixture_of_other_formulas": [{"formula": "CsAgF3", "space_group": "I4/mcm", "share_of_atoms": 0.5, "formation_energy_eV_per_atom": -2.085, "structure_is_from": "the Materials Project"}, {"formula": "Cs2KAgF6", "space_group": "Fm-3m", "share_of_atoms": 0.5, "formation_energy_eV_per_atom": -2.373, "structure_is_from": "the Materials Project"}], "energy_above_that_mixture_meV_per_atom": 4}, "notes_on_the_results": {"notes": ["The crystal's relaxation began in space group Im-3m with 20 atoms in the primitive cell, and didn't keep that symmetry.", "Through its 6 F, each Ag shares corners with 4 Ag (Ag–F–Ag 180°). That count leaves out Cs and K.", "The magnetic order is undecided, since the states that were compared may fill their orbitals differently.", "Against the structure on which the magnetic orders were first compared, the lowest one's relaxation strains the crystal by up to 1.3% and shifts atoms by up to 0.14 Å.", "Whether the band gap is direct is left open, since the calculated cell, of 40 atoms, is nearly 8 copies of a smaller one, whose bands it folds together.", "Without a U, the gap in r²SCAN of a compound with moments on an open d shell can be several times too narrow."]}, "run_times": {"relaxation_and_ground_state": ["The learned potential PET-MAD, first guess at the structure, which DFT may not use (20 atoms): 15 s on 4 vCPUs (AMD EPYC).", "r²SCAN single point, 9 runs (20 atoms): from 9 s (3×3×3 k-mesh, spin-polarised) to 23 s (4×4×4 k-mesh, spin-polarised, light settings) on 4 vCPUs, summing to 2.5 min.", "r²SCAN single point, 13 runs (spin-polarised): from 10 s (20 atoms, 5×5×5 k-mesh, light settings) to 56 s (20 atoms, 108 k-points) on 16 vCPUs, summing to 5.2 min.", "r²SCAN relaxation, 3 runs (spin-polarised): from 10 s (20 atoms, 5×5×5 k-mesh, 5 steps) to 2.2 min (40 atoms, 54 k-points, 7 steps) on 16 vCPUs (Intel Xeon), summing to 2.9 min.", "r²SCAN single point with band energies, 2 runs (40 atoms, 54 k-points, spin-polarised): 85 s (bands at 32 k-points) and 1.8 min (bands at 44 k-points) on 16 vCPUs (Intel Xeon).", "Together these used 3.2 vCPU-hours."]}}